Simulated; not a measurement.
{"film": "amorphous In–Ga–Zn oxide (In:Ga:Zn = 1:3:2)", "defect": "an oxygen vacancy", "method": "Plane-wave PAW DFT in VASP 6.6.1, with the potentials In_d, Ga_d_GW, Zn, O and H, at 450 eV, in a periodic amorphous cell of about 72 metal atoms, made self-consistent at the one k-point (¼, ¼, ¼). Each run begins with a rough one in PBEsol, which in a charged cell gives a BRMIX warning, as it starts from neutral atoms. Every run is a single point at a structure that r²SCAN relaxed in our DFT code, in a cell that a learned potential had quenched. A defect's structure is a minimum from a search about one site. It needn't be the lowest there, nor its charge the stable one. The cell has one defect for about 100 O, and a uniform background cancels any charge. Its O are matched to the perfect film's by the least movement, which also names any vacant site, and a distance from the defect is from the nearest of that site and its H. r²SCAN and LAK are meta-GGAs, and HSE06 is a screened hybrid. A quadrupole coupling, as NMR sees it, is C_Q = eQV_zz/h, where V_zz is the largest principal value in size of the electric field gradient at the nucleus, with the atoms at rest and no spin. η is that tensor's asymmetry, from 0 to 1, and near 1 the sign of C_Q means little. Q is 2.85783 for ²H, −25.58 for ¹⁷O, 772 for ¹¹⁵In, 107 for ⁷¹Ga and 122 for ⁶⁷Zn, in mb (Pyykkö, Mol. Phys. 116, 1328, 2018), the last good to 8%. The cores are frozen, so their polarisation is left out. The atoms described are any H, any hydroxyl's O, the nearest metal to any H on metal and, where electrons are trapped, the nearby metal or pair of metals whose spheres gain most s electrons in r²SCAN. Beside an H, those must also match the metals that hold the electrons in our DFT code. If that leaves no O or no metal, the most changed one is added, which is that within 4 Å whose 1s level the defect moves most, up or down. In, Ga and Zn count as bonded to O within 2.65, 2.35 and 2.5 Å, and to H within 2.45, 2.2 and 2.25, and H to O within 1.3.", "film's_making": "The film is modelled by 8 cubic, periodic and stoichiometric cells of 168 atoms, with no surface and no hydrogen of their own. A learned potential cooled each from a melt, at 10 K/ps from 1,900 to 700 K, at no pressure. r²SCAN relaxed the cells to zero pressure, though a cube keeps a shear stress of about 1 GPa, and aged them: it put a vacancy (neutral, and +2) or a proton at each O, or a hydride beside each metal atom, relaxed, undid that and relaxed again, and kept any form that was over 0.04 eV lower with no O–O or metal–metal bond. A wider search can still find lower ones. A sputtered or ALD film isn't made so, and its structure may differ.", "known_errors": "Against PySCF's r²SCAN with all electrons in 11 small molecules, the gradients at In, Ga and Zn were on average 10 to 12% too small with the usual potentials, and 2 to 4% with semicore ones, which free the next s and p shells. With either they were about 4% too small at O, and 3% too large at H. In four cells of amorphous InGaZnO₄, semicore potentials raised In's by 10%, Ga's by 9% and Zn's by 4%. No value here is corrected for that. In five defects' cells with the usual potentials, a cutoff of 600 eV or four k-points moved an element's in r²SCAN by under 1% on average. No larger cell was tried, and no second code has repeated a film.", "lab_check": "Against seven measured couplings of Zn, Ga and O in crystalline oxides and hydroxides, r²SCAN's median miss was 20%, which misses our bar of 15%, LAK's 20% and HSE06's 18%. r²SCAN's were 20 to 26% too small at three Ga, 43% at the one Zn, and up to 17% too large at three O. With semicore potentials, which we tried afterwards, its median miss was 18%. We found none at In or H, or in a film.", "series": "Quadrupole couplings: oxygen vacancies in amorphous In–Ga–Zn oxide (In:Ga:Zn = 1:3:2)", "cell": {"name": "cell 4, site 145", "atoms_with_no_defect": "In12 Ga36 Zn24 O96", "side_Å": 12.92, "film's_density_g/cm³": 5.48}, "charge": "0", "metals_about_the_vacant_site_in_the_perfect_film": "In2Ga", "atoms_within_4_Å_of_the_defect_or_described_below,_by_their_numbers_in_this_cell,_xyz_in_Å": "the vacant site: 0.00 0.00 0.00; In 4: 0.69 -1.28 -0.59; Ga 46: 1.05 0.64 1.39; In 1: -0.46 1.71 -1.02; O 122: -0.40 2.02 1.33; O 123: -1.16 -1.42 -1.64; O 108: 2.62 -0.04 0.42; O 95: 1.86 -0.60 -2.22; O 125: -2.55 1.46 -0.34; O 158: 1.15 -0.42 2.91; Ga 24: -2.42 -2.02 -0.44; Ga 38: 2.83 0.71 -1.38; O 112: 1.81 2.30 -1.38; O 148: -0.71 0.98 -3.00; Ga 16: -2.24 1.91 1.41; O 113: -2.92 -1.12 1.10; O 153: 1.43 -3.11 0.02; O 116: 2.10 2.27 1.83; Ga 44: -1.45 -0.73 -3.31; O 77: -1.61 -3.40 0.50", "nuclei": [{"nucleus": "¹⁷O of atom 122", "is": "the most changed O within 4 Å", "neighbours_(and_how_many_O_each_metal_has)": "Ga at 1.85 Å (4 O), Ga at 1.99 Å (4 O), Zn at 1.99 Å (4 O), In at 2.37 Å (5 O)", "from_the_defect_Å": 2.45, "in_the_perfect_film": "Ga at 1.83 Å (4 O), Zn at 1.94 Å (4 O), Ga at 2.07 Å (5 O), In at 2.43 Å (6 O)", "moved_from_there_Å": 0.13, "in_the_perfect_film_in_r²SCAN": {"C_Q_MHz": -3.0, "η": 0.86}, "C_Q_MHz": {"r²SCAN": -2.73, "LAK": -2.59, "HSE06": -2.87}, "η": {"r²SCAN": 0.84, "LAK": 0.77, "HSE06": 0.83}}, {"nucleus": "¹¹⁵In of atom 4", "is": "a metal with a share of the trapped electrons", "neighbours": "O at 2.07, 2.11, 2.14 and 2.50 Å; nearest metal Ga at 2.78 Å", "from_the_defect_Å": 1.57, "in_the_perfect_film": "O at 2.04, 2.08, 2.09, 2.09 and 2.54 Å; nearest metal Zn at 3.02 Å", "moved_from_there_Å": 0.57, "s_electrons_gained_in_r²SCAN": 0.09, "in_the_perfect_film_in_r²SCAN": {"C_Q_MHz": -214, "η": 0.81}, "C_Q_MHz": {"r²SCAN": -167, "LAK": -172, "HSE06": -182}, "η": {"r²SCAN": 0.53, "LAK": 0.53, "HSE06": 0.5}}, {"nucleus": "⁷¹Ga of atom 46", "is": "a metal with a share of the trapped electrons", "neighbours": "O at 1.86, 1.97, 1.99 and 1.99 Å; nearest metal In at 2.78 Å", "from_the_defect_Å": 1.85, "in_the_perfect_film": "O at 1.85, 1.85, 1.96, 1.99 and 2.07 Å; nearest metal Zn at 2.88 Å", "moved_from_there_Å": 0.02, "s_electrons_gained_in_r²SCAN": 0.05, "in_the_perfect_film_in_r²SCAN": {"C_Q_MHz": -15.7, "η": 0.17}, "C_Q_MHz": {"r²SCAN": 5.4, "LAK": 5.7, "HSE06": 5.8}, "η": {"r²SCAN": 0.97, "LAK": 0.76, "HSE06": 0.93}}], "other_atoms_within_4_Å": {"columns": "the atom (and its neighbours), its distance from the defect in Å, C_Q in MHz in the perfect film in r²SCAN, the same here in r²SCAN, LAK and HSE06, and η here in r²SCAN", "rows": ["In 1 (5 O, was 6 O) 2.04 -271 139 142 147 0.91", "O 123 (InGa2) 2.46 5.91 5.47 5.09 5.71 0.64", "O 108 (InGa3, was Ga3) 2.65 4.59 3.92 3.75 4.02 0.50", "O 95 (InGaZn) 2.95 4.35 4.57 4.26 4.74 0.64", "O 125 (InGa2) 2.96 5.61 5.81 5.50 6.00 0.43", "O 158 (Ga2Zn) 3.16 5.68 5.76 5.39 5.94 0.70", "Ga 24 (4 O) 3.18 19.9 14.3 14.3 14.6 0.96", "Ga 38 (4 O) 3.22 -15.0 22.8 22.9 23.6 0.86", "O 112 (InGa2Zn) 3.24 -1.82 -1.58 -1.51 -1.67 0.77", "O 148 (InGa2) 3.24 5.28 5.43 5.06 5.65 0.08", "Ga 16 (4 O) 3.27 19.4 20.9 20.8 21.6 0.66", "O 113 (Ga2Zn) 3.31 -4.42 -4.24 -4.02 -4.38 0.49", "O 153 (InZn3) 3.43 -3.15 -2.82 -2.62 -3.02 0.44", "O 116 (Ga2Zn2) 3.59 -2.10 -2.18 -2.04 -2.33 0.41", "Ga 44 (4 O) 3.69 13.8 -16.3 -16.2 -17.0 0.84", "O 77 (GaZn2) 3.80 4.42 4.29 3.92 4.50 0.21"]}, "run_times": ["r²SCAN ground state, with core levels and field gradients, in VASP, 2 runs (167 to 168 atoms): 656 to 820 s each on 16 vCPUs (AMD EPYC, Intel Xeon).", "LAK ground state, with core levels and field gradients, in VASP (167 atoms): 822 s on 16 vCPUs (Intel Xeon).", "HSE06 ground state, with core levels and field gradients, in VASP (167 atoms): 3,190 s on 16 vCPUs (AMD EPYC)."]}